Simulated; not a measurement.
{"formula": "V2CoIrGe2", "space_group": "Pm", "property": "band gap under pressure", "method": {"name": "r²SCAN, from cells of slightly less and more volume with the shape and atoms relaxed, at 0 K", "program": "dft", "known_error": "In our tests of r²SCAN on nine mostly stiff crystals without moments, the gap's dE/d ln V was on average 1.0 eV from the measured one and its dE/dP 7 meV per GPa, though a soft crystal's error per GPa can be many times that."}, "notes": ["The slopes leave out spin–orbit coupling, which can change them.", "The remaining notes are on the crystal's structure and ground state.", "r²SCAN puts the magnetic metals Cr, Fe and Co too low in energy beside many of their compounds, so one that has been made can seem unstable, most of all where that element is among its competing phases.", "In an intermetallic compound, boride, carbide or silicide of a transition metal, the gap in r²SCAN can be too wide as well as too narrow."], "caution": "Some of these results are doubtful; see the notes after them.", "structure": {"cell": {"a": 6.925, "b": 3.976, "c": 13.237, "beta": 99.64}, "sites": [["V", "1a", 0, 0, 0], ["V", "1a", 0.2393, 0, 0.7494], ["V", "1a", 0.4861, 0, 0.4845], ["V", "1a", 0.7524, 0, 0.2479], ["V", "1b", 0.2333, 0.5, 0.2461], ["V", "1b", 0.4777, 0.5, 0.9928], ["V", "1b", 0.738, 0.5, 0.7444], ["V", "1b", 0.9878, 0.5, 0.4848], ["Co", "1a", 0.0551, 0, 0.1848], ["Co", "1a", 0.2984, 0, 0.9333], ["Co", "1a", 0.8037, 0, 0.4266], ["Co", "1b", 0.2995, 0.5, 0.4252], ["Ir", "1a", 0.5485, 0, 0.6779], ["Ir", "1b", 0.0507, 0.5, 0.6796], ["Ir", "1b", 0.5531, 0.5, 0.1827], ["Ir", "1b", 0.8024, 0.5, 0.9346], ["Ge", "1a", 0.1166, 0, 0.3681], ["Ge", "1a", 0.3531, 0, 0.1172], ["Ge", "1a", 0.6008, 0, 0.8711], ["Ge", "1a", 0.8597, 0, 0.6062], ["Ge", "1b", 0.1239, 0.5, 0.8731], ["Ge", "1b", 0.358, 0.5, 0.6055], ["Ge", "1b", 0.6174, 0.5, 0.3736], ["Ge", "1b", 0.8795, 0.5, 0.1258]], "relaxed_in": "r²SCAN", "starting_structure": "a calculated one from the Open Quantum Materials Database"}, "values": {"gap_slope_with_pressure_meV_per_GPa": -1.8, "gap_slope_with_log_volume_eV": 0.35, "least_direct_gap_slope_with_log_volume_eV": 0.35, "hydrostatic_bulk_modulus_GPa": 197}, "ground_state": {"method": "r²SCAN", "program": "dft", "energy_above_hull_meV_per_atom": 26, "band_gap_eV": 0.63, "band_gap_with_spin_orbit_eV": 0.58, "magnetic_order": "none"}, "notes_on_the_results": {"notes": ["With 2% less and more volume (steps of 0.02 in ln V), and the shape and atoms relaxed, the pressure changes by +4.11 and −3.75 GPa, which is a bulk modulus of 197 GPa. Each 1% of volume changes a by 0.33%, b by 0.35% and c by 0.33%, and the angles too.", "The r²SCAN gap changes by −7 meV when squeezed and by +7 meV when stretched, so dE/d ln V is 0.35 eV and dE/dP is −1.8 meV per GPa.", "The gap stays direct, so the least direct gap has nearly the same slope.", "A slope of under 1 eV in the volume is within the method's error, so even its sign is unsure."]}, "run_times": {"this_property": ["r²SCAN relaxation in a fixed cell, 7 runs (24 atoms, 120 k-points): from 45 s (3 steps) to 2.4 min (4 steps) on 16 vCPUs, summing to 10 min.", "r²SCAN single point with band energies, 3 runs (24 atoms, 70 k-points, bands at 45 k-points): 43 to 69 s each on 16 vCPUs (Intel Xeon), summing to 2.8 min.", "Together these used 3.5 vCPU-hours."]}}